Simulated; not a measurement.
{"formula": "BiI3", "space_group": "R-3", "property": "relaxed structure and ground state", "method": {"name": "r²SCAN", "program": "dft", "spin_orbit_shift_from": {"band gap": "r²SCAN+SOC", "formation energy": "r²SCAN+SOC"}, "in_general": "The crystal is relaxed with density functional theory in a plane-wave PAW code, using r²SCAN, a meta-GGA functional, with spin. DFT starts from a learned potential's guess (PET-MAD or PET-OMat) where that lies near the starting structure, and from the starting structure too where the guess goes far. A few collinear magnetic orders are tried wherever a moment survives, and the relaxation keeps the starting symmetry unless such an order lowers it. All this is at 0 K, for perfectly ordered crystals, without zero-point energy, spin–orbit coupling, a Hubbard U or long-range dispersion forces."}, "structure": {"cell": {"a": 7.702, "c": 21.708}, "sites": [["Bi", "6c", 0, 0, 0.1668], ["I", "18f", 0.0131, 0.3349, 0.9166]], "relaxed_in": "r²SCAN", "starting_structure": "a measured one from the Crystallography Open Database", "before_relaxation": {"space_group": "R-3", "cell": {"a": 7.516, "c": 20.718}, "sites": [["Bi", "6c", 0, 0, 0.1667], ["I", "18f", 0.002, 0.3415, 0.9195]]}}, "values": {"volume_Å3_per_atom": 46.47, "density_g_per_cm3": 5.27, "formation_energy_eV_per_atom": -0.535, "cohesive_energy_eV_per_atom": 2.05, "band_gap_eV": 2.81, "least_direct_gap_eV": 2.84, "formation_energy_with_spin_orbit_eV_per_atom": -0.453, "band_gap_with_spin_orbit_eV": 1.62, "magnetic_order": "none"}, "measured": ["Measured at an unlisted temperature: a = 7.516 Å and c = 20.718 Å (Zeitschrift für Kristallographie 123, 67, 1966; COD 8104287). The relaxed volume is 10.0% larger. In the measured cell, the relaxed fractional coordinates put every atom within 0.14 Å of its measured place."], "notes_on_the_results": {"notes": ["Relaxed BiI₃: space group R-3, 8 atoms in the primitive cell, 46.47 Å³ per atom, 5.27 g/cm³", "Neighbours: Bi has 6 I (3 at 3.09 and 3 at 3.11 Å) [BiI₆ octahedron]. I has 2 Bi at 3.09 and 3.11 Å (92° apart).", "The strongest bonds, judged by their lengths, form layers, and the shortest contact between those is I–I at 4.42 Å.", "Formation energy: −0.535 eV per atom, from rhombohedral Bi (space group R-3m) and solid I₂ (space group Cmce).", "Magnetism: no moments survive from a start with parallel spins.", "Band gap (r²SCAN): 2.81 eV, indirect, from a point near k = (0.11, 0.11, 0.83) to the zone-boundary point k = (0, 0, 1.5). At their nearest, the two edges' k-points lie 0.26 Å⁻¹ apart. The least direct gap is 2.84 eV, at a point near k = (0, 0, 1.17). Here k is in the reciprocal axes of the conventional cell.", "Band gap in r²SCAN, with spin–orbit coupling: 1.62 eV, against 2.81 eV without it. With it the least direct gap is 1.69 eV.", "In r²SCAN the coupling raises the formation energy by 0.082 eV per atom, to −0.453."]}, "run_times": {"this_calculation": ["r²SCAN single point, 2 runs (8 atoms): 3 s (16 k-points) and 21 s (3×3×3 k-mesh, spin-polarised) on 4 vCPUs.", "r²SCAN relaxation (8 atoms, 3×3×3 k-mesh, 6 steps): 9 s on 4 vCPUs (Intel Xeon).", "r²SCAN relaxation (8 atoms, 100 k-points, 2 steps): 10 s on 16 vCPUs (Intel Xeon).", "r²SCAN single point with band energies, 2 runs (8 atoms, 3×3×3 k-mesh): 9 s (bands at 35 k-points) and 14 s (bands at 53 k-points) on 4 vCPUs (Intel Xeon).", "r²SCAN+SOC single point with band energies, 2 runs (8 atoms, 16 k-points): 11 s (with a search for the band edges over many further k-points) and 22 s (bands at 11 k-points) on 16 vCPUs.", "Together these used 15 vCPU-minutes."]}}